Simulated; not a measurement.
{"formula": "TaVW14", "space_group": "Cmmm", "property": "plasma frequency and Fermi velocity", "method": {"name": "r²SCAN", "program": "The DFT code and BoltzTraP2 26.3.1", "known_error": "In our tests on 28 metals, its plasma frequencies missed the measured ones by 13% in the median and were mostly too high, most of all in the magnets Fe and FeSn, at 1.7 and 2.6 times the measured."}, "notes": ["BoltzTraP2 interpolated the bands from 978 irreducible k-points. The sums over the Fermi surface are at 300 K, without spin–orbit coupling. The plasma frequency is Drude's, unscreened. All electrons are taken to have one mean free path λ, which isn't calculated. Correlations that make electrons heavier are left out."], "values": {"plasma_frequency_eV": 6.54, "rms_fermi_velocity_1e5_m_per_s": 8.68, "resistivity_times_mean_free_path_1e-16_ohm_m2": 10.8, "lowest_plasma_frequency_eV": 6.42, "highest_plasma_frequency_eV": 6.62, "resistivity_times_mean_free_path_along_best_axis_1e-16_ohm_m2": 10.5, "resistivity_times_mean_free_path_along_worst_axis_1e-16_ohm_m2": 11.3}, "structure": {"cell": {"a": 6.327, "b": 8.956, "c": 8.951}, "sites": [["Ta", "2a", 0, 0, 0], ["V", "2b", 0.5, 0, 0], ["W", "2c", 0.5, 0, 0.5], ["W", "2d", 0, 0, 0.5], ["W", "4e", 0.25, 0.25, 0], ["W", "4f", 0.25, 0.25, 0.5], ["W", "8n", 0, 0.2503, 0.2494], ["W", "8o", 0.2525, 0, 0.2507]], "relaxed_in": "r²SCAN", "starting_structure": "a calculated one from the Alexandria database"}, "ground_state": {"method": "r²SCAN", "program": "dft", "energy_above_hull_meV_per_atom": 9, "magnetic_order": "none"}, "notes_on_the_results": {"notes": ["The plasma frequency is 6.62 eV along a, 6.60 along b and 6.42 along c, with a root mean square of 6.54. On their own k-mesh, these sums have 0.34 states per eV and atom at the Fermi level.", "The resistivity times λ is 10.5 × 10⁻¹⁶ Ω m² along a, 10.6 along b and 11.3 along c, with a harmonic mean of 10.8."]}, "run_times": {"this_property": ["r²SCAN single point with band energies, 8 runs (16 atoms, 245 k-points): from 15 s (bands at 64 k-points) to 45 s (bands at 320 k-points) on 16 vCPUs (AMD EPYC), summing to 4.5 min.", "BoltzTraP2, band interpolation and Boltzmann transport, 4 runs (16 atoms): from 11 s (16 bands, 64 irreducible k-points) to 22 s (15 bands, 978 irreducible k-points) on 4 vCPUs, summing to 74 s.", "Together these used 77 vCPU-minutes."]}}